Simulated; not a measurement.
{"film": "amorphous Zn₂SiO₄", "guest": "Pt", "method": "Plane-wave PAW DFT in our DFT code, at Γ, in fixed periodic cells with one added atom of the guest. Many starts were proposed by a learned potential, and r²SCAN found every structure here, with a cutoff of 330 eV, coarse grids and a held total spin. Energies are single points at those structures, with a free spin and the program's search for lower electronic states, in r²SCAN, r²SCAN+rVV10 and PBEsol at 570 eV, and in HSE06 and DD-PBE0 at 510 eV. (The cutoffs are smooth, and the program's warnings quote their upper ends, 10% higher.) Another method may prefer another site, spin or path than r²SCAN's. DD-PBE0 is PBE0 with 1/ε∞ of exact exchange, here 0.32. A full shell with a wide gap was tested for a magnetic state only in r²SCAN. There is no spin–orbit coupling, and no thermal or zero-point term. A cell's highest filled and lowest empty Kohn–Sham levels are given where they lie at the guest, shifted for its images, which can put them outside the gap.", "cells": "The film is modelled by 5 periodic cells, with no surface, which were chosen from 8 for a low energy and a wide gap. They were quenched from the melt, with springs to keep hot anions from pairing: 5 by the learned potential NEP89, under 1 GPa, at a median of about 8 K/ps. The learned potential PET-MAD-S 1.6 then annealed each briefly and kept whichever of 320 or more local disturbances lowered it, and r²SCAN+rVV10 relaxed it to zero stress. This record uses 2 of them.", "check_against_measurements": "We found no measured energy of solution or charge level to check these against. Ten ions' bonds in silica, two silicate glasses and As₂Se₃ were a mean of 3.7% from those in X-ray absorption, and mostly too long, which missed our mark of 3%. The measured ions have compensating charges nearby, which these lack, and six are in a glass of another composition.", "known_errors": "Cells scatter by a median 0.14 eV, and in 10 trials another seed's first search moved the stablest energy by a mean of 0.15 eV (each about 6% of a typical one), and at worst by 0.65 eV. In cells four times as large, 9 energies at charge +1 moved by a mean of 0.02 eV (about 1%), 16 at +2 by 0.10 eV (2%), and 10 at higher charges by 0.25 eV (5%), and at worst by 0.53 eV. About a tenth of charged sites have a potential that is centred away from the guest, and can be further off. VASP's r²SCAN, at the same structures, differed from 21 energies of solution by a mean of 0.04 eV (1.5%). A search twice as hard found a site over 0.1 eV lower for 16 of 81 charges, and ended that much higher for 3. Real films have rarer and deeper sites, and other defects, than a few small cells do, and their density may differ.", "film_alone": {"atoms_in_a_cell": {"O": 64, "Si": 16, "Zn": 32}, "density_g_per_cm3": 4.56, "r²SCAN_permittivity_at_Γ_as_a_median_of_three_cells": {"static": 9.92, "optical": 3.15}, "gap_at_Γ_eV": {"r²SCAN": 2.85, "r²SCAN+rVV10": 2.79, "PBEsol": 2.27, "HSE06": 4.15, "DD-PBE0": 5.62}}, "definitions": "An energy of solution is that of moving one atom from its own crystal (fcc Pt, relaxed in each semilocal method on a dense mesh), or from the vacuum, to the lowest site found in a cell. Any electrons go to or from the middle of that method's gap. A real contact sets another Fermi level, and each eV higher adds the charge × 1 eV, so a negative energy needn't mean that the metal dissolves. A charge is the whole cell's, and needn't be the guest's oxidation state. Its images are corrected by Kumagai and Oba's scheme. Charges from −1 to +4 were tried. A learned potential relaxed over 100 starts in a cell, in its voids and its bonds, and at each charge r²SCAN relaxed the lowest few and some others. In cell 1 r²SCAN also started from low sites found there for Ni, Ag and Mo. In cell 2 r²SCAN also started from low sites found there for Ir, Co and Au. The guest replaces no atom, so a slow reaction with the film could end lower. A charge has values only if r²SCAN leaves no loose electron, hole or spin in the film in at least half of the cells, though the film's own bonds may take up or give a pair of electrons. A level under 0 or over the gap lies in a band. Two of the film's atoms count as bonded up to 0.33 Å over their covalent radii's sum, unless both are Si, Ge, B or P and they share two or more N, O or C neighbours. A bond is listed as broken or made only if their distance also changes by over 0.5 Å, and a metal's contacts with metals, Si or Ge aren't listed.", "references'_moments_μB": {"the_free_atom": 2.0}, "methods_agree_on": {"the_sign_from_its_crystal": true, "the_sign_from_the_free_atom": true}, "doubts": ["Some of these results are doubtful; see the notes after them."], "notes_on_the_results": {"doubts": ["At charge −1 in cell 1, in r²SCAN, r²SCAN+rVV10, PBEsol, HSE06 and DD-PBE0, an electron lies in the film, away from the guest.", "At charge −1 in cell 1, the program questions the state or energy in HSE06 and DD-PBE0 (gap_may_close).", "At charge +1 in cell 2, in r²SCAN, r²SCAN+rVV10, PBEsol, HSE06 and DD-PBE0, an electron lies in the film, away from the guest.", "At charge +1 in cell 2, the program questions the state or energy in HSE06 and DD-PBE0 (gap_may_close).", "At charge +1, the cells' sites rank quite differently in PBEsol than in r²SCAN, so the mean there is probably too high, and its levels unsure."]}, "run_times": ["the guest's starting places, by geometry alone, 2 runs: 5 to 7 s each on 4 vCPUs (AMD EPYC 9755).", "relaxations with a learned potential, and not DFT, 24 runs (113 atoms): 4 to 14 s each on one shared H100.", "relaxations at each charge, in r²SCAN at the searches' cutoff, in our DFT code, 2 runs (113 atoms): 194 to 213 s each on one H100.", "relaxations at each charge, in r²SCAN at the searches' cutoff, in our DFT code, 13 runs (113 atoms): 251 to 2,182 s each on 4 vCPUs (AMD EPYC 9755).", "relaxations of the film with the guest taken out, in r²SCAN at the searches' cutoff, in our DFT code, 7 runs (112 atoms): 257 to 840 s each on 4 vCPUs (AMD EPYC 9755).", "single points in r²SCAN, with the search for lower states, in our DFT code, 7 runs (112 atoms): 63 to 292 s each on 8 vCPUs (AMD EPYC 9755).", "single points in r²SCAN, then r²SCAN+rVV10, then PBEsol, with the search for lower states, in our DFT code, 14 runs (112 to 113 atoms): 65 to 417 s each on 8 vCPUs (AMD EPYC, AMD EPYC 9755).", "single points in HSE06, then DD-PBE0, with the search for lower states, in our DFT code, 2 runs (112 atoms): 13 to 15 s each on one H200.", "single points in HSE06, then DD-PBE0, with the search for lower states, in our DFT code, 10 runs (113 atoms): 25 to 45 s each on one H100.", "single points in HSE06, then DD-PBE0, with the search for lower states, in our DFT code, 2 runs (113 atoms): 693 to 1,430 s each on 16 vCPUs (AMD EPYC 9755).", "the free atom in r²SCAN, in our DFT code (1 atoms): 597 s on 8 vCPUs (Intel Xeon).", "the free atom in r²SCAN+rVV10, in our DFT code (1 atoms): 1,055 s on 8 vCPUs (Intel Xeon).", "the free atom in PBEsol, in our DFT code (1 atoms): 42 s on 8 vCPUs (AMD EPYC).", "the free atom in HSE06, in our DFT code (1 atoms): 280 s on 8 vCPUs (Intel Xeon).", "the free atom in DD-PBE0, in our DFT code (1 atoms): 132 s on 8 vCPUs (AMD EPYC 9755).", "the guest's own crystal, relaxed in r²SCAN, in our DFT code (1 atoms): 18 s on 8 vCPUs (Intel Xeon).", "the guest's own crystal, relaxed in r²SCAN+rVV10, in our DFT code (1 atoms): 19 s on 8 vCPUs (Intel Xeon).", "the guest's own crystal, relaxed in PBEsol, in our DFT code (1 atoms): 13 s on 8 vCPUs (Intel Xeon)."]}